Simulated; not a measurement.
{"formula": "Cd3Se2S", "space_group": "Cc", "property": "point defect", "of": {"defect": "Se on Cd's site", "site": ["Cd", "4a", 0.0025, 0.2439, 0.5121]}, "method": {"name": "r²SCAN+rVV10 supercell at one k-point, searched from several starting structures in PBEsol, corrected for its size, and set against HSE06's band edges", "program": "VASP 6.6.1, with our DFT code for the band edges and the permittivity, and pydefect 0.10.1 for the correction", "known_error": "This sort of defect wasn't checked systematically, but donors' levels deeper than 0.1 eV were 0.4 eV from measured ones on average, and anion vacancies' 0.6 eV; formation energies were 0.5 eV off for Schottky and Frenkel pairs, nearly all in halides, and a like calculation of neutral oxygen vacancies was 0.8 eV off."}, "notes": ["The remaining notes are on the crystal's structure and ground state.", "The gap in r²SCAN+rVV10 is typically 20 to 30% too narrow, by our tests."], "caution": "Some of these results are doubtful; see the notes after them.", "values": {"host_band_gap_eV": 1.69, "stable_charges": [2, 1, 0], "further_charges_may_be_stable": true, "transition_levels": [{"charges": "+2/+1", "above_valence_band_eV": 0.17, "below_conduction_band_eV": 1.52}, {"charges": "+1/0", "above_valence_band_eV": 0.59, "below_conduction_band_eV": 1.1}], "formation_energy_with_fermi_level_at_valence_band_top_eV": {"+2": 0.88, "+1": 1.05, "0": 1.64}, "formation_energy_with_fermi_level_in_mid_gap_eV": 1.64, "growth_for_these_energies": {"favours_the_defect": "most", "chemical_potentials_from_elements_at_0_K_eV": {"Se": 0.0, "Cd": -1.45}, "in_equilibrium_with": ["elemental Se", "solid CdS from the Materials Project"]}, "opposite_growth": {"chemical_potentials_from_elements_at_0_K_eV": {"Se": -1.45, "Cd": 0.0}, "in_equilibrium_with": ["elemental Cd", "solid CdS from the Materials Project"], "adds_to_formation_energy_eV": 2.91}, "unpaired_electrons": {"+2": 0, "+1": 1, "0": 0}, "capture_of_a_carrier": {"charge_before": 1, "captures": "electron", "zero_phonon_line_eV": 1.1, "relaxation_energy_eV": 0.5, "mean_phonon_energy_meV": 19, "huang_rhys_factor": null, "classical_barrier_to_nonradiative_capture_eV": 0.18, "emission_peak_if_radiative_eV": 0.6, "emission_width_at_300_K_eV": 0.39}}, "structure": {"cell": {"a": 7.366, "b": 12.766, "c": 7.362, "beta": 109.42}, "sites": [["Cd", "4a", 0, 0.0779, 0], ["Cd", "4a", 0.0025, 0.2439, 0.5121], ["Cd", "4a", 0.0154, 0.4163, 0.0131], ["Se", "4a", 0.3802, 0.084, 0.1332], ["Se", "4a", 0.3814, 0.2524, 0.6327], ["S", "4a", 0.3809, 0.4185, 0.1338]], "relaxed_in": "r²SCAN+rVV10", "starting_structure": "a calculated one from the Alexandria database"}, "ground_state": {"method": "r²SCAN+rVV10", "program": "our DFT code", "energy_above_hull_meV_per_atom": 3, "magnetic_order": "none"}, "notes_on_the_results": {"notes": ["Charges from +4 to 0 were calculated, in a supercell of 48 atoms whose images lie 11.2 Å apart. There, at one mean-value k-point, away from Γ, VASP relaxed 19 defect structures with PBEsol, and then, with r²SCAN+rVV10, the best at each charge that the defect held. A relaxation stops, often at its first step in the second functional, once it is predicted to gain under 4 meV more in the first or 8 meV in the second, and that gain is counted. One that runs out of steps may have up to 50 meV left. The size correction (after Kumagai and Oba) uses a static permittivity of 9.6. Of three sites it is on the one that is lowest at a charge of +4, by 0.01 and 0.23 eV in PBEsol. Its other charges were started only there, and on another site its levels may differ.", "Aligned by the mean electrostatic potential, HSE06's valence-band top lies 0.29 eV below r²SCAN+rVV10's, and its conduction-band bottom 0.25 eV above r²SCAN+rVV10's, whose gap is 1.14 eV with the supercell's settings. Unless it is said below, a deep level stays put while those edges move, so its depth changes by that edge's shift.", "At a charge of +2, it has 1 S at 2.51 Å and 3 Se at 2.54 to 2.58 Å, where Cd had 1 S at 2.54 Å and 3 Se at 2.64 Å. At a charge of +1, with one unpaired electron and 81% of the atoms' spin on two Se, it has 1 S at 2.48 Å and 3 Se at 2.55 to 3.07 Å, where Cd had 1 S at 2.54 Å and 3 Se at 2.64 Å, and lies 0.6 Å off the site. At a charge of 0, it has 3 Se at 2.57 Å, where Cd had 1 S at 2.54 Å and 3 Se at 2.64 Å (of which 1 S is now 3.40 Å away), and lies 1.0 Å off the site.", "These energies put the crystal 3 meV per atom above its competing phases of other formulas, which is within the functional's error, so it is taken as level with them, which narrows the chemical potentials' range or fixes them.", "At a charge of +1 the defect can capture an electron from the conduction-band bottom, which frees 1.10 eV. The atoms then move, by 12.0 amu^½ Å in mass-weighted distance, and give 0.50 eV to phonons, so the emission peaks at 0.60 eV. Of that relaxation, 0.10 eV is the correction for the cell's size, mostly for the ions' polarisation beyond it. The motion and its forces are only those within the cell. By the forces that set off that motion, the phonons' mean energy is 19 meV, and so the Huang–Rhys factor is 25. That makes the band 0.23 eV wide at half its height in the cold, and 0.39 eV at 300 K. The two states' parabolas cross 0.18 eV up, which is the classical barrier to capture without light. Any error in HSE06's gap passes into these energies. Stiff modes rule the phonons' mean energy, and far softer ones the atoms' motion, so that Huang–Rhys factor can't be trusted. In our tests in GaN, this method's emission peaks were 0.15 to 0.9 eV too low.", "No run was made at a negative charge, since the search stops where PBEsol shows no level of the defect's own for more electrons, so such a state isn't ruled out. That near the valence-band top, and at so high a charge, (+2/+1) may not lie in the gap at all, given the error of the correction for the cell's size.", "The level (+2/+1) lies inside r²SCAN's own valence band, and would leave the gap if it moved with that edge to HSE06's. Places off the site weren't searched at a charge of +4, and so small an ion may lie lower at one. Only the nearest neighbours are listed, so longer bonds may be left out."]}, "run_times": {"this_property": ["Our DFT code, r²SCAN single point, 2 runs (12 atoms): 14 s (3×3×3 k-mesh) and 37 s (5×5×5 k-mesh) on 4 vCPUs (AMD EPYC).", "Our DFT code, r²SCAN single point with band energies (12 atoms, 3×3×3 k-mesh, bands at 78 k-points): 16 s on 16 vCPUs (AMD EPYC).", "Our DFT code, r²SCAN single point with band energies, 2 runs (12 atoms): 17 s (4×4×4 k-mesh, bands at 4 k-points) and 18 s (3×3×3 k-mesh, bands at 11 k-points) on 4 vCPUs (AMD EPYC).", "Our DFT code, HSE06 single point with band energies (12 atoms, 60 k-points, bands at 1 k-point): 3.4 min on 16 vCPUs (AMD EPYC).", "Our DFT code, r²SCAN DFPT Γ-point phonons, permittivity and Born charges with their ground state (12 atoms, 80 k-points, 6×6×6 k-mesh for the density and further k-points of its own for the field's response): 5.8 min on 16 vCPUs (AMD EPYC).", "pydefect, finite-size charge corrections, 17 runs: 2 to 3 s each on 4 vCPUs, summing to 43 s.", "Its runs, timed or not, include those on the perfect crystal, and any on an element, but not those behind its hull of competing phases."]}}